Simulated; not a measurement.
{"formula": "SrCa3Hf4O12", "space_group": "Pm", "property": "band gap under pressure", "method": {"name": "r²SCAN, from cells of slightly less and more volume with the shape and atoms relaxed, at 0 K", "program": "dft", "known_error": "In our tests of r²SCAN on nine mostly stiff crystals without moments, the gap's dE/d ln V was on average 1.0 eV from the measured one and its dE/dP 7 meV per GPa, though a soft crystal's error per GPa can be many times that."}, "notes": ["The slopes leave out spin–orbit coupling, which can change them.", "The remaining notes are on the crystal's structure and ground state.", "The gap in r²SCAN is typically 20 to 30% too narrow, by our tests."], "values": {"gap_slope_with_pressure_meV_per_GPa": 10.4, "gap_slope_with_log_volume_eV": -1.76, "least_direct_gap_slope_with_log_volume_eV": -1.76, "hydrostatic_bulk_modulus_GPa": 168}, "structure": {"cell": {"a": 5.61, "b": 8.022, "c": 5.752, "beta": 89.91}, "sites": [["Sr", "1a", -0.0015, 0, -0.0039], ["Ca", "1a", 0.4754, 0, 0.5063], ["Ca", "1b", 0.4986, 0.5, 0.415], ["Ca", "1b", 0.9782, 0.5, 0.9064], ["Hf", "2c", 0.4884, 0.2531, 0.9591], ["Hf", "2c", 0.9896, 0.2522, 0.4565], ["O", "1a", 0.5664, 0, 0.9201], ["O", "1a", 0.8894, 0, 0.4405], ["O", "1b", 0.0891, 0.5, 0.4894], ["O", "1b", 0.3858, 0.5, 1.0015], ["O", "2c", 0.1965, 0.2093, 0.7491], ["O", "2c", 0.2914, 0.1982, 0.2582], ["O", "2c", 0.6947, 0.3063, 0.6648], ["O", "2c", 0.7904, 0.3024, 0.1591]], "relaxed_in": "r²SCAN", "starting_structure": "a calculated one from the Materials Project"}, "ground_state": {"method": "r²SCAN", "program": "dft", "energy_above_hull_meV_per_atom": 8, "band_gap_eV": 4.97, "band_gap_with_spin_orbit_eV": 4.89, "magnetic_order": "none"}, "notes_on_the_results": {"notes": ["With 2% less and more volume (steps of 0.02 in ln V), and the shape and atoms relaxed, the pressure changes by +3.51 and −3.23 GPa, which is a bulk modulus of 168 GPa. Each 1% of volume changes a by 0.35%, b by 0.35% and c by 0.30%, and the angles too.", "The r²SCAN gap changes by +34 meV when squeezed and by −36 meV when stretched, so dE/d ln V is −1.76 eV and dE/dP is 10.4 meV per GPa.", "The gap stays direct, so the least direct gap has nearly the same slope."]}, "run_times": {"this_property": ["r²SCAN relaxation in a fixed cell, 7 runs (20 atoms, 150 k-points): from 25 s (2 steps) to 49 s (5 steps) on 16 vCPUs, summing to 4.4 min.", "r²SCAN single point with band energies, 3 runs (20 atoms, 36 k-points, bands at 59 k-points): 17 to 21 s each on 16 vCPUs, summing to 56 s.", "Together these used 86 vCPU-minutes."]}}